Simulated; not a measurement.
{"material": "amorphous Hf₀.₆Ti₀.₄O₁.₄₅N₀.₃₆ on monolayer MoS₂", "family": "amorphous insulators on monolayer channels", "design": {"channel": "MoS2", "host": "Hf", "guest": "Ti", "share": 0.4, "nitrogen": 0.2}, "what": "one periodic stack of amorphous Hf₀.₆Ti₀.₄O₁.₄₅N₀.₃₆ and monolayer MoS₂, with two interfaces", "formula": "Hf24Mo12Ti16H8N16O60S24", "method": "A stack is periodic, with one perfect trigonal prismatic sheet of 12 formula units between the two faces of a film of the insulator. The film was melted and quenched alone by the learned potential PET-MAD, with every mass set to 25 u, and four hydrogens on each face, which extra anions balance (two H₂O in an oxide). Restraints kept it within 21 Å, the anions apart, and each hydrogen on an anion near its face. That potential, with D3's dispersion, laid the sheet on the film and set the stack's height. Then r²SCAN+rVV10 relaxed its atoms for up to about eight steps at Γ, and r²SCAN at one other k-point lined up the sheet and the film's middle by the potentials at their atoms. The insulator's edges are medians over 6 cells of the glass alone, which PET-MAD quenched and r²SCAN relaxed. They are from PBE0 with 1/ε∞ of exact exchange, in one snapshot of PET-MAD's zero-point and 300 K vibrations. The sheet is cut from the 2H crystal, as r²SCAN+rVV10 relaxes that. Its edges are the free sheet's in HSE06, each moved as spin–orbit coupling moves r²SCAN's. The code is our DFT code, but for the crystal, the spin–orbit shifts and the glass's ε∞, which are VASP's.", "check_against_measurements": {"summary": "This method failed its check, against 20 barriers for holes by photoemission on MoS₂ and WS₂ of one or more layers. A change of insulator was 1.31 eV off (root mean square), where 0.5 was allowed and predicting no change gives 1.28. The values were 1.0 eV off, and the worst, one each of TiO₂ and ZnO, 2.5 eV. Three changes of channel on silica were 0.95 eV off, against 0.57. Six conduction edges by internal photoemission were from 0.4 eV too low to 1.4 eV too high. These figures are from before hydrogen was tethered to the anions in the melt. The channel's gap, which the barrier for electrons subtracts, is unchecked, as are the density, the permittivity and the bonds.", "properties": {}}, "caveats": ["The barriers rest on the dipoles of the film's faces, which the potential and the assumed amount of hydrogen set, and the standard errors leave that out. The potential feels no long-range field, and nothing keeps a film unpolarised. So a stack's barriers are for the film's middle, between faces whose own can differ by 2 eV. An insulator that is grown on a sheet may meet it quite differently, and its screening of the sheet's gap isn't included.", "A stack has a gap if r²SCAN gives it over 0.3 eV at its one k-point. The others are averaged in, and the mean is unsound if they are the majority.", "By our own rule, a cell is partly crystallised if its cations' strongest Bragg peak is over half a perfect crystal's. Glassy ones have 0.15 to 0.4 of it, and some lie between.", "The hybrid's gaps of these glasses can miss those of real films by about 2 eV either way. Silica's is 9.9 eV against a measured 8.9 (Afanas'ev and Stesmans, 2000).", "The quick quench leaves defects in some films, such as molecules of water, or silicon with under four anions."], "against_photoemission": "This very pair wasn't compared. In the check's Hf₀.₆₄Al₀.₃₆O₁.₈₂ on multilayer MoS₂, the barrier for holes is 0.34 eV below one group's measured value. In the check's HfO₂ on multilayer MoS₂, the barrier for holes is 0.19 eV above the median of 2 series of measurements (whose values span 0.2 eV). Nitrogen moves the valence edge, and this design may miss by another amount.", "this_stack": {"electron_barrier_ev": 1.114, "hole_barrier_ev": 0.825, "r2scan_gap_at_one_k_point_ev": 1.568}, "mean_of_all_stacks": {"electron_barrier_ev": 1.142, "hole_barrier_ev": 0.796, "percent_with_a_gap": 100.0}, "partly_crystallised": false, "strongest_bragg_peak_of_the_cations": 0.255, "closest_pair_across_without_hydrogen": {"atoms": "S–N", "angstrom": 3.19}, "hydrogens_on_no_anion": 0, "oxygens_with_two_or_more_hydrogens": 0, "quench_ps": 14.4, "structure_from_learned_potential": {"lattice_angstrom": [[11.0, 0.0, 0.0], [-5.5, 9.526, 0.0], [0.0, 0.0, 24.038]], "sites_fractional": [["Mo", 0.1609, 0.662, 0.07], ["S", 0.8281, 0.3284, 0.0063], ["S", 0.8287, 0.3284, 0.1359], ["Mo", 0.3284, 0.995, 0.0699], ["S", 0.993, 0.661, 0.0053], ["S", 0.9935, 0.6627, 0.1342], ["Mo", 0.1616, 0.1617, 0.0708], ["S", 0.8258, 0.8271, 0.0064], ["S", 0.8294, 0.8297, 0.1359], ["Mo", 0.3275, 0.4945, 0.0715], ["S", 0.9948, 0.1617, 0.0063], ["S", 0.9951, 0.162, 0.1355], ["Mo", 0.4947, 0.8281, 0.0706], ["S", 0.1618, 0.4945, 0.006], ["S", 0.1606, 0.4956, 0.1354], ["Mo", 0.4933, 0.3269, 0.0721], ["S", 0.1612, 0.9955, 0.0055], ["S", 0.1618, 0.9945, 0.1349], ["Mo", 0.661, 0.6622, 0.0723], ["S", 0.3289, 0.3288, 0.0067], ["S", 0.3266, 0.3275, 0.1364], ["Mo", 0.828, 0.9947, 0.071], ["S", 0.4946, 0.6599, 0.0074], ["S", 0.4933, 0.6623, 0.1363], ["Mo", 0.6617, 0.1619, 0.0711], ["S", 0.3286, 0.8283, 0.0052], ["S", 0.3291, 0.83, 0.1341], ["Mo", 0.8283, 0.4945, 0.0713], ["S", 0.4961, 0.1634, 0.0061], ["S", 0.4937, 0.1597, 0.1357], ["Mo", 0.994, 0.8283, 0.0701], ["S", 0.6601, 0.4942, 0.0095], ["S", 0.6613, 0.4945, 0.1368], ["Mo", 0.9947, 0.3285, 0.0709], ["S", 0.6619, 0.9954, 0.0062], ["S", 0.6612, 0.9949, 0.1356], ["N", 0.0232, 0.6833, 0.6252], ["Ti", 0.9233, 0.4817, 0.6311], ["O", 0.2896, 0.4309, 0.3751], ["Ti", 0.1807, 0.6465, 0.3109], ["N", 0.1722, 0.7564, 0.3671], ["Hf", 0.8299, 0.5949, 0.8221], ["O", 0.988, 0.5786, 0.8628], ["O", 0.2977, 0.9559, 0.6194], ["O", 0.4545, 0.7354, 0.4239], ["O", 0.2872, 0.2221, 0.5179], ["Hf", 0.7964, 0.8034, 0.4984], ["O", 0.1631, 0.1719, 0.6163], ["O", 0.4514, 0.9646, 0.4611], ["O", 0.2887, 0.9225, 0.7377], ["O", 0.5384, 0.4463, 0.3359], ["O", 0.4318, 0.534, 0.6636], ["Ti", 0.611, 0.641, 0.7227], ["Ti", 0.2942, 0.3277, 0.6662], ["Ti", 0.8374, 0.5518, 0.5102], ["O", 0.8539, 0.9481, 0.6225], ["O", 0.6867, 0.302, 0.3804], ["O", 0.4562, 0.3392, 0.6124], ["O", 0.0272, 0.6677, 0.7588], ["Hf", 0.07, 0.4513, 0.5135], ["O", 0.489, 0.1533, 0.6919], ["O", 0.8282, 0.9254, 0.4278], ["Hf", 0.1203, 0.0846, 0.3542], ["Ti", 0.9586, 0.9275, 0.7584], ["Hf", 0.3822, 0.8598, 0.3884], ["Ti", 0.0566, 0.538, 0.8046], ["Ti", 0.985, 0.1334, 0.5954], ["Hf", 0.4415, 0.9546, 0.6791], ["O", 0.3701, 0.6972, 0.3278], ["O", 0.7878, 0.0976, 0.3813], ["Ti", 0.1196, 0.7747, 0.7018], ["O", 0.0054, 0.4611, 0.6954], ["Hf", 0.666, 0.3276, 0.736], ["O", 0.5554, 0.9078, 0.7322], ["O", 0.9417, 0.0952, 0.7418], ["O", 0.6927, 0.4005, 0.4749], ["O", 0.9899, 0.2489, 0.5353], ["O", 0.5986, 0.9767, 0.6228], ["O", 0.2542, 0.9765, 0.5202], ["N", 0.6738, 0.534, 0.878], ["O", 0.7, 0.6517, 0.6525], ["Hf", 0.6847, 0.4948, 0.3976], ["Ti", 0.575, 0.53, 0.5999], ["Hf", 0.6898, 0.1529, 0.3262], ["Hf", 0.5562, 0.9648, 0.5385], ["O", 0.2937, 0.7399, 0.6704], ["O", 0.0584, 0.6366, 0.5019], ["O", 0.2755, 0.1402, 0.303], ["O", 0.1214, 0.1888, 0.4319], ["O", 0.1194, 0.9531, 0.4174], ["O", 0.4726, 0.6296, 0.767], ["Hf", 0.5097, 0.5325, 0.8363], ["O", 0.7129, 0.1187, 0.4903], ["N", 0.1538, 0.0638, 0.7962], ["O", 0.1357, 0.4966, 0.5957], ["Hf", 0.1237, 0.0346, 0.4901], ["N", 0.9452, 0.9019, 0.3311], ["O", 0.5264, 0.1498, 0.5407], ["Ti", 0.9556, 0.2936, 0.7239], ["Hf", 0.8974, 0.7831, 0.6244], ["Hf", 0.4651, 0.239, 0.3318], ["N", 0.7412, 0.6222, 0.5534], ["N", 0.3309, 0.2636, 0.7269], ["N", 0.3571, 0.7597, 0.549], ["Hf", 0.7531, 0.0042, 0.6915], ["Hf", 0.8834, 0.132, 0.4599], ["Ti", 0.0939, 0.3546, 0.3703], ["N", 0.6497, 0.526, 0.764], ["O", 0.2426, 0.6499, 0.8072], ["N", 0.0195, 0.8702, 0.6952], ["O", 0.7304, 0.0058, 0.2847], ["Hf", 0.4455, 0.7872, 0.808], ["O", 0.4671, 0.5872, 0.5633], ["O", 0.5072, 0.2125, 0.7954], ["O", 0.0352, 0.1994, 0.3302], ["O", 0.9357, 0.0182, 0.518], ["N", 0.4929, 0.0483, 0.3498], ["N", 0.5168, 0.7084, 0.8684], ["O", 0.3151, 0.3716, 0.8389], ["O", 0.7541, 0.4249, 0.6612], ["Hf", 0.335, 0.3561, 0.4502], ["O", 0.9882, 0.3436, 0.435], ["O", 0.8404, 0.5805, 0.3441], ["O", 0.6441, 0.7412, 0.345], ["O", 0.8301, 0.4206, 0.7847], ["N", 0.1567, 0.7178, 0.2447], ["Ti", 0.7925, 0.9214, 0.349], ["Hf", 0.3672, 0.1429, 0.579], ["N", 0.4246, 0.2387, 0.4176], ["O", 0.7567, 0.1882, 0.7247], ["Ti", 0.3508, 0.1158, 0.7577], ["O", 0.523, 0.5455, 0.4374], ["O", 0.0396, 0.348, 0.7953], ["Hf", 0.3261, 0.6213, 0.6191], ["O", 0.9006, 0.8025, 0.8128], ["O", 0.9969, 0.8472, 0.5445], ["Hf", 0.1729, 0.7895, 0.5588], ["O", 0.4729, 0.9562, 0.8448], ["O", 0.6261, 0.261, 0.2709], ["N", 0.8439, 0.675, 0.447], ["O", 0.9088, 0.1957, 0.6457], ["O", 0.1573, 0.343, 0.7029], ["O", 0.0613, 0.4577, 0.3223], ["O", 0.8802, 0.429, 0.5556], ["O", 0.6301, 0.8333, 0.5155], ["Ti", 0.469, 0.6184, 0.3693], ["Hf", 0.9813, 0.7564, 0.3776], ["Ti", 0.4216, 0.6608, 0.4987], ["N", 0.2647, 0.4911, 0.4873], ["Hf", 0.5633, 0.1839, 0.4505], ["O", 0.7519, 0.8346, 0.7295], ["Hf", 0.1782, 0.2653, 0.7822], ["H", 0.1649, 0.8117, 0.2364], ["H", 0.7104, 0.9693, 0.2473], ["H", 0.1449, 0.6653, 0.2086], ["H", 0.6859, 0.3549, 0.2569], ["H", 0.146, 0.0229, 0.8351], ["H", 0.6811, 0.5228, 0.9194], ["H", 0.5102, 0.0558, 0.8411], ["H", 0.5582, 0.7563, 0.905]]}, "structure_after_r2scan": {"lattice_angstrom": [[11.0, 0.0, 0.0], [-5.5, 9.526, 0.0], [0.0, 0.0, 24.038]], "sites_fractional": [["Mo", 0.1424, 0.6062, 0.0713], ["S", 0.8086, 0.2723, 0.0071], ["S", 0.8085, 0.2719, 0.1373], ["Mo", 0.3087, 0.9388, 0.0714], ["S", 0.9742, 0.6053, 0.0067], ["S", 0.9749, 0.6053, 0.1359], ["Mo", 0.1418, 0.106, 0.0722], ["S", 0.8079, 0.7723, 0.007], ["S", 0.8093, 0.7732, 0.1372], ["Mo", 0.3086, 0.4391, 0.0722], ["S", 0.9755, 0.1062, 0.0071], ["S", 0.9752, 0.106, 0.1373], ["Mo", 0.4755, 0.7722, 0.0712], ["S", 0.1422, 0.4388, 0.0068], ["S", 0.1422, 0.4403, 0.137], ["Mo", 0.4742, 0.2715, 0.0728], ["S", 0.1416, 0.9395, 0.0068], ["S", 0.1421, 0.9391, 0.1367], ["Mo", 0.6423, 0.606, 0.0726], ["S", 0.3087, 0.2724, 0.0073], ["S", 0.3077, 0.2723, 0.1375], ["Mo", 0.8089, 0.9394, 0.0721], ["S", 0.4757, 0.6043, 0.0071], ["S", 0.4752, 0.6065, 0.137], ["Mo", 0.6416, 0.1059, 0.0722], ["S", 0.3089, 0.7725, 0.0059], ["S", 0.3101, 0.7726, 0.1359], ["Mo", 0.8084, 0.4383, 0.0722], ["S", 0.4754, 0.1066, 0.007], ["S", 0.4739, 0.1041, 0.1372], ["Mo", 0.9748, 0.7726, 0.0717], ["S", 0.6409, 0.4376, 0.0085], ["S", 0.6419, 0.4386, 0.1377], ["Mo", 0.9754, 0.2727, 0.0722], ["S", 0.6428, 0.9402, 0.0069], ["S", 0.6412, 0.9384, 0.1369], ["N", 0.0302, 0.7042, 0.6262], ["Ti", 0.9321, 0.5015, 0.6313], ["O", 0.2843, 0.4518, 0.3757], ["Ti", 0.1823, 0.656, 0.3134], ["N", 0.1769, 0.7617, 0.3711], ["Hf", 0.8393, 0.6176, 0.824], ["O", 0.0009, 0.6056, 0.8632], ["O", 0.3122, 0.9785, 0.618], ["O", 0.4621, 0.7476, 0.4248], ["O", 0.2904, 0.238, 0.5146], ["Hf", 0.8003, 0.8197, 0.4981], ["O", 0.1703, 0.1922, 0.6147], ["O", 0.4417, 0.9689, 0.4647], ["O", 0.2979, 0.9415, 0.738], ["O", 0.539, 0.4466, 0.3297], ["O", 0.4416, 0.551, 0.6654], ["Ti", 0.6227, 0.6608, 0.7226], ["Ti", 0.3048, 0.3448, 0.6662], ["Ti", 0.8317, 0.5596, 0.5082], ["O", 0.8618, 0.9706, 0.6211], ["O", 0.6904, 0.3209, 0.3757], ["O", 0.4622, 0.355, 0.6111], ["O", 0.0301, 0.6883, 0.759], ["Hf", 0.0777, 0.4713, 0.512], ["O", 0.5015, 0.1723, 0.6953], ["O", 0.8143, 0.9396, 0.4267], ["Hf", 0.1352, 0.0965, 0.3507], ["Ti", 0.9689, 0.9498, 0.7587], ["Hf", 0.3876, 0.8691, 0.3919], ["Ti", 0.0639, 0.5599, 0.804], ["Ti", 0.9923, 0.1546, 0.5947], ["Hf", 0.4501, 0.975, 0.6785], ["O", 0.3758, 0.7167, 0.3274], ["O", 0.8536, 0.1529, 0.3728], ["Ti", 0.1278, 0.7944, 0.7027], ["O", 0.0177, 0.485, 0.6967], ["Hf", 0.6774, 0.3455, 0.7382], ["O", 0.5665, 0.93, 0.7313], ["O", 0.9522, 0.1164, 0.7419], ["O", 0.6918, 0.4111, 0.4699], ["O", 0.9887, 0.2664, 0.5348], ["O", 0.6087, 0.0013, 0.6221], ["O", 0.2517, 0.9904, 0.5213], ["N", 0.6824, 0.5587, 0.8797], ["O", 0.7097, 0.6676, 0.6518], ["Hf", 0.6862, 0.5099, 0.3929], ["Ti", 0.5806, 0.5468, 0.5999], ["Hf", 0.71, 0.1739, 0.3285], ["Hf", 0.5606, 0.9818, 0.5381], ["O", 0.2999, 0.7596, 0.6697], ["O", 0.0648, 0.6553, 0.5017], ["O", 0.2853, 0.1217, 0.301], ["O", 0.121, 0.2016, 0.4265], ["O", 0.1219, 0.9642, 0.4176], ["O", 0.4888, 0.6572, 0.7678], ["Hf", 0.5185, 0.5567, 0.8367], ["O", 0.7098, 0.126, 0.4819], ["N", 0.1634, 0.0851, 0.7967], ["O", 0.139, 0.5161, 0.5959], ["Hf", 0.1258, 0.0496, 0.4887], ["N", 0.9523, 0.9145, 0.3317], ["O", 0.5305, 0.167, 0.5372], ["Ti", 0.9688, 0.3162, 0.7238], ["Hf", 0.906, 0.806, 0.626], ["Hf", 0.4741, 0.2444, 0.3288], ["N", 0.7377, 0.6328, 0.5499], ["N", 0.3411, 0.2814, 0.7276], ["N", 0.3614, 0.7753, 0.5505], ["Hf", 0.7629, 0.0268, 0.691], ["Hf", 0.8923, 0.1545, 0.4589], ["Ti", 0.0853, 0.3503, 0.3645], ["N", 0.6615, 0.5476, 0.7648], ["O", 0.2506, 0.6733, 0.8031], ["N", 0.0317, 0.8952, 0.6947], ["O", 0.7235, 0.0055, 0.2894], ["Hf", 0.4526, 0.8101, 0.8068], ["O", 0.4712, 0.606, 0.5662], ["O", 0.5178, 0.2359, 0.7979], ["O", 0.0848, 0.227, 0.3158], ["O", 0.9402, 0.0366, 0.5144], ["N", 0.5208, 0.0647, 0.3613], ["N", 0.5191, 0.7299, 0.8687], ["O", 0.3253, 0.3943, 0.8384], ["O", 0.7651, 0.4444, 0.6633], ["Hf", 0.3334, 0.3686, 0.4469], ["O", 0.0022, 0.3677, 0.4359], ["O", 0.8466, 0.5997, 0.342], ["O", 0.6491, 0.742, 0.3453], ["O", 0.8401, 0.442, 0.7875], ["N", 0.1547, 0.7439, 0.2515], ["Ti", 0.7965, 0.925, 0.3492], ["Hf", 0.3722, 0.1601, 0.5757], ["N", 0.4171, 0.242, 0.4127], ["O", 0.7697, 0.2115, 0.7253], ["Ti", 0.3623, 0.1348, 0.7599], ["O", 0.5235, 0.5496, 0.4317], ["O", 0.0526, 0.3721, 0.7946], ["Hf", 0.329, 0.6346, 0.6214], ["O", 0.9076, 0.8247, 0.8133], ["O", 0.9956, 0.8646, 0.5451], ["Hf", 0.1771, 0.804, 0.5594], ["O", 0.473, 0.9761, 0.8437], ["O", 0.623, 0.2399, 0.2671], ["N", 0.8458, 0.6903, 0.446], ["O", 0.92, 0.2188, 0.646], ["O", 0.1686, 0.3631, 0.702], ["O", 0.0578, 0.4649, 0.3202], ["O", 0.8841, 0.4498, 0.5554], ["O", 0.6339, 0.8488, 0.5169], ["Ti", 0.4685, 0.6314, 0.3687], ["Hf", 0.988, 0.7679, 0.3793], ["Ti", 0.4254, 0.6769, 0.5017], ["N", 0.273, 0.5042, 0.4897], ["Hf", 0.5597, 0.1905, 0.4464], ["O", 0.7646, 0.8565, 0.7262], ["Hf", 0.1894, 0.2862, 0.782], ["H", 0.1733, 0.8436, 0.2481], ["H", 0.6756, 0.9569, 0.2559], ["H", 0.1014, 0.6876, 0.2175], ["H", 0.6621, 0.312, 0.2392], ["H", 0.156, 0.0451, 0.8357], ["H", 0.6757, 0.5292, 0.9201], ["H", 0.5148, 0.0763, 0.8461], ["H", 0.5504, 0.7723, 0.9071]]}, "definitions": "The barrier for holes is the channel's valence edge less the insulator's, and that for electrons is the insulator's conduction edge less the channel's. By our own rule, the glass's valence edge passes over one filled level for every 20 anions, which in oxides usually puts it 0.2 to 0.7 eV under the highest, and with nitrogen can put it further. Its conduction edge passes over up to as many empty levels that are spread over fewer than ten atoms.", "run_times": ["r²SCAN and HSE06 on the channel in our DFT code, 2 runs (3 to 12 atoms): 8 to 30 s each on 16 vCPUs (AMD EPYC, Intel Xeon).", "melt, quench and vibrations of the glass with PET-MAD, 6 runs (104 atoms): 2,170 to 2,314 s each on 4 vCPUs (AMD EPYC).", "r²SCAN relaxation of the glass in our DFT code, 6 runs (104 atoms): 270 to 651 s each on 16 vCPUs (AMD EPYC, Intel Xeon).", "levels of the glass in our DFT code, once with HSE06 and twice with dielectric-dependent PBE0, 6 runs (104 atoms): 491 to 787 s each on 16 vCPUs (AMD EPYC).", "melt and quench of the film with PET-MAD, 16 runs (124 atoms): 1,857 to 2,975 s each on 4 vCPUs (AMD EPYC).", "relaxation of the sheet on the film with PET-MAD and D3, 16 runs (160 atoms): 439 to 855 s each on 4 vCPUs (AMD EPYC).", "r²SCAN+rVV10 relaxation of the stack in our DFT code, 16 runs (160 atoms): 104 to 198 s each on 16 vCPUs (AMD EPYC, Intel Xeon)."]}